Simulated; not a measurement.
{"formula": "YBi3Se6", "space_group": "P2_1/m", "property": "refractive index and optical absorption", "method": {"name": "r²SCAN with spin–orbit coupling, by independent particles, with the shift that would give HSE06's gap without the coupling, and without excitons, local fields or phonons", "program": "dft", "known_error": "In our tests it missed 15 measured gaps of compounds of Tl, Pb or Bi by 0.4 eV on average, mostly too low, and eight refractive indices were 4% too high."}, "notes": ["Each transition is smeared by 0.1 eV, which limits how well an onset is placed.", "The remaining notes are on the crystal's structure and ground state.", "Without spin–orbit coupling, the gap in r²SCAN+rVV10 of a compound of Pb, Bi or Po can be far wider than the real one, as it is in PbTe and Bi₂Te₃.", "With spin–orbit coupling a gap in r²SCAN+rVV10 is usually too narrow, so it needn't be nearer the real one than the gap without."], "caution": "The crystal's structure or ground state is in some doubt; see the notes after the results.", "structure": {"cell": {"a": 12.107, "b": 4.078, "c": 11.996, "beta": 107.11}, "sites": [["Y", "2e", 0.187, 0.25, 0.0378], ["Bi", "2e", 0.337, 0.25, 0.4323], ["Bi", "2e", 0.5937, 0.25, 0.1497], ["Bi", "2e", 0.9767, 0.25, 0.6933], ["Se", "2e", 0.1198, 0.25, 0.4736], ["Se", "2e", 0.2459, 0.25, 0.8067], ["Se", "2e", 0.5828, 0.25, 0.404], ["Se", "2e", 0.6165, 0.25, 0.9263], ["Se", "2e", 0.7799, 0.25, 0.7656], ["Se", "2e", 0.9641, 0.25, 0.1033]], "relaxed_in": "r²SCAN+rVV10", "starting_structure": "a calculated one from the Alexandria database"}, "values": {"refractive_index_at_long_wavelengths": 3.74, "electronic_permittivity": 14.0, "refractive_index_at_589_nm": 4.35, "refractive_index_at_589_nm_by_polarisation": {"along b": 3.97, "at 53° from c": 4.25, "at 36° from a": 4.78}, "birefringence_at_long_wavelengths": 0.176, "birefringence_at_589_nm": 0.81, "abbe_number": null, "onset_of_direct_absorption_at_1_per_μm_eV": 0.99, "onset_above_band_gap_eV": 0.26, "onset_of_direct_absorption_at_10_per_μm_eV": 1.6, "direct_absorption_at_589_nm_per_μm": 25, "efficiency_of_an_ideal_solar_cell_0.5_μm_thick_by_direct_absorption_percent": 19.8}, "ground_state": {"method": "r²SCAN+rVV10", "program": "dft", "energy_above_hull_meV_per_atom": 23, "magnetic_order": "none"}, "notes_on_the_results": {"notes": ["Every transition is moved up by 0.26 eV, which without the coupling would make the least direct gap 1.52 eV, as in HSE06. The coupling narrows r²SCAN's least direct gap by 0.56 eV, to 0.70 eV, which the shift makes 0.96 eV. It narrows r²SCAN's band gap by 0.67 eV, and the same change turns the 1.40 eV in HSE06 into 0.73 eV.", "Some polarisation reaches 1 per μm at 0.96 eV, and at 1.13 eV all of them do, a spread of 0.17 eV. The first polarisation lies along b and the last at 3° from c, 90° apart.", "Up to 8 eV, the mean ε₂, smoothed by 0.1 eV, has a peak of 15 at 3.9 eV.", "Light of 589 nm lies above the direct gap, so the index there is the real part of a complex one, which we haven't tested and which can change fast with the wavelength. The mean index doesn't rise from 656 nm to 486, where it is 4.30 and 4.06, so it has no Abbe number.", "Sunlight (AM1.5G) offers 59.0 mA/cm² above the band gap of 0.73 eV, of which a film 500 nm thick on a mirror, with no reflection at its front, absorbs 48.2 by direct transitions. With only the radiative loss of a perfect absorber with that gap, a film's efficiency would be 19.8%.", "Without the coupling, by the same functional and shift, absorption would reach 1 per μm at 1.67 eV, which is 0.27 eV above its band gap of 1.40 eV; the spread between polarisations would be 0.14 eV; at 589 nm the absorption would be 4.6 per μm and the index 4.44; a film's efficiency would be 24.3%.", "The remaining notes are on the crystal's structure and ground state.", "The ground state's band edges weren't searched for again with spin–orbit coupling, so its gap with that may be too wide."]}, "run_times": {"this_property": ["r²SCAN single point (20 atoms, 18 k-points): 25 s on 4 vCPUs (AMD EPYC).", "r²SCAN single point (20 atoms, 72 k-points): 14 s on 16 vCPUs (AMD EPYC).", "r²SCAN single point with band energies, 3 runs (20 atoms, 18 k-points): from 13 s (bands at 22 k-points) to 25 s (bands at 67 k-points) on 16 vCPUs (AMD EPYC), summing to 54 s.", "HSE06 single point with band energies (20 atoms, 36 k-points, bands at 9 k-points): 41 s on 32 vCPUs (AMD EPYC).", "r²SCAN+SOC single point with band energies (20 atoms, 18 k-points, with a search for the band edges over many further k-points): 36 s on 16 vCPUs (AMD EPYC).", "r²SCAN+SOC single point with independent-particle optics (20 atoms, 36 k-points, 288-point k-mesh for the optics, 526 bands): 9.6 min on 16 vCPUs (AMD EPYC).", "r²SCAN single point with independent-particle optics (20 atoms, 36 k-points, 288-point k-mesh for the optics, 263 bands): 87 s on 16 vCPUs (AMD EPYC).", "r²SCAN single point with independent-particle optics (20 atoms, 36 k-points, 263 bands, k·p interpolation between the k-points): 3.0 min on 4 vCPUs (AMD EPYC).", "Together these used 4.0 vCPU-hours."]}}